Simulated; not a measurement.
{"formula": "FeCoZnGe", "space_group": "I-4m2", "property": "relaxed structure and formation energy", "method": {"name": "r²SCAN", "program": "dft", "known_error": "On magnetic metals in our tests, it missed measured formation enthalpies by 0.08 eV per atom and volumes by 2% on average. Its competing phases and elements may have used any of our builds. Put on one zero, their energies agreed within 0.13 meV per atom in nine of ten, but about one magnetic run in fifty ended in another state."}, "notes": ["A learned potential took the relaxation's first steps, and DFT finished it. No distortion of lower symmetry was looked for, except any that an order of spins or orbitals brings, so the crystal may be unstable against one.", "The hull is built from a list of measured and predicted phases of these elements, in the same method. Most of those were relaxed by a learned potential and then loosely by DFT, which in a few left the potential's cell as it was.", "In our tests the cohesive energies of 22 transition metals missed by 0.4 eV per atom on average, and a compound carries its elements' errors in proportion.", "The states at the Fermi level are averaged over about 0.1 eV.", "Our list of phases has no other structure of this formula, so none was compared.", "r²SCAN puts the magnetic metals Cr, Fe and Co too low in energy beside many of their compounds, so one that has been made can seem unstable, most of all where that element is among its competing phases. In our tests, the formation energies of CoSb, Co₂P, Zr₂Co, HfCo₂, FeGe, FeSi and Cr₃Si lay about 0.1 to 0.2 eV per atom above measured ones, but those of Pt's alloys with Cr or Fe (CrPt₃, FePt, FePt₃ and Fe₃Pt) lay about as far below.", "r²SCAN can give a metal moments that are too large, or that the real one lacks, and can choose the wrong order."], "structure": {"cell": {"a": 3.892, "c": 6.359}, "sites": [["Fe", "2a", 0, 0, 0], ["Co", "2b", 0, 0, 0.5], ["Zn", "2c", 0, 0.5, 0.25], ["Ge", "2d", 0, 0.5, 0.75]], "relaxed_in": "r²SCAN", "before_relaxation": {"source": "a calculated one from the Open Quantum Materials Database", "space_group": "F-43m", "cell": {"a": 5.738}, "sites": [["Fe", "4a", 0, 0, 0], ["Co", "4b", 0.5, 0.5, 0.5], ["Zn", "4c", 0.25, 0.25, 0.25], ["Ge", "4d", 0.75, 0.75, 0.75]]}}, "values": {"formation_energy_eV_per_atom": 0.06, "energy_above_hull_meV_per_atom": 181, "cohesive_energy_eV_per_atom": 3.63, "band_gap_eV": 0.0, "states_at_fermi_level_per_eV_per_atom": 0.37, "unenhanced_sommerfeld_coefficient_mJ_per_K2_per_mol_of_atoms": 0.88, "density_g_per_cm3": 8.72, "volume_Å3_per_atom": 12.04, "magnetic_order": "antiferromagnetic", "kind_of_order_is_decided_in_this_method": true, "net_moment_μB_per_formula_unit": 0.0, "dimensions_of_bonding": 3, "is_polar": false, "nearest_neighbours_Å": {"Co–Zn": 2.51, "Fe–Ge": 2.51, "Fe–Zn": 2.51}, "neighbours": {"Fe": "4 Zn at 2.51 Å, 4 Ge at 2.51 Å and 4 Co at 2.75 Å [cuboctahedron]", "Co": "4 Zn at 2.51 Å, 4 Ge at 2.51 Å and 4 Fe at 2.75 Å [cuboctahedron]", "Zn": "4 Fe at 2.51 Å, 4 Co at 2.51 Å and 4 Ge at 2.75 Å [cuboctahedron]", "Ge": "4 Fe at 2.51 Å, 4 Co at 2.51 Å and 4 Zn at 2.75 Å [cuboctahedron]"}, "shortest_distances_of_other_pairs_Å": {"Fe–Fe": 3.89, "Co–Co": 3.89, "Zn–Zn": 3.89, "Ge–Ge": 3.89}, "lowest_mixture_of_other_formulas": [{"formula": "Co2FeGe", "space_group": "Fm-3m", "share_of_atoms": 0.462, "formation_energy_eV_per_atom": -0.205, "structure_is_from": "the Materials Project"}, {"formula": "CoZn13", "space_group": "C2/m", "share_of_atoms": 0.269, "formation_energy_eV_per_atom": -0.047, "structure_is_from": "the Materials Project"}, {"formula": "Fe3Ge", "space_group": "Pm-3m", "share_of_atoms": 0.179, "formation_energy_eV_per_atom": -0.075, "structure_is_from": "the Materials Project"}, {"formula": "Ge", "share_of_atoms": 0.09}], "energy_above_that_mixture_meV_per_atom": 181}, "notes_on_the_results": {"notes": ["The crystal's relaxation began in space group F-43m with 4 atoms in the primitive cell, and didn't keep that symmetry.", "The formation energy is relative to ferromagnetic bcc Fe, ferromagnetic fcc Co (lower in r²SCAN than its usual form), hcp Zn and diamond Ge."]}, "run_times": {"relaxation_and_ground_state": ["The learned potential PET-OMat, first guess at the structure, which DFT may not use (4 atoms): 7 s on 4 vCPUs (AMD EPYC).", "r²SCAN single point, 8 runs (spin-polarised): from 10 s (4 atoms, 6×6×6 k-mesh) to 5.4 min (16 atoms, 216 k-points, light settings) on 4 vCPUs (Intel Xeon), summing to 12 min.", "r²SCAN relaxation (4 atoms, 9×9×9 k-mesh, spin-polarised, 6 steps): 2.0 min on 4 vCPUs (Intel Xeon).", "r²SCAN relaxation (4 atoms, 16×16×16 k-mesh, spin-polarised, 7 steps): 2.1 min on 16 vCPUs (Intel Xeon).", "r²SCAN single point, 14 runs: from 6 s (4 atoms, 9×9×9 k-mesh, light settings) to 61 s (8 atoms, 968 k-points, spin-polarised) on 4 vCPUs (Intel Xeon), summing to 6.8 min.", "r²SCAN relaxation, 5 runs (8 atoms, spin-polarised): from 7 s (384 k-points, 4 steps) to 24 s (360 k-points, 10 steps) on 16 vCPUs, summing to 76 s.", "r²SCAN single point with band energies (8 atoms, 968 k-points, bands at 209 k-points, spin-polarised): 24 s on 16 vCPUs (Intel Xeon).", "Together these used 2.4 vCPU-hours."]}}